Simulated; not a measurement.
{"series": "surface segregation, as the dopant changes (its sublattice: cation sites; crystal: AlSb; face: (110); cover: none)", "what_changes": "the dopant", "about": "These values are gathered from the members' own records, and the series may have further members that aren't given here. A pair of members is compared in the methods that have both. The methods disagree on it if two put it in opposite orders, each by more than any stated margin, and it's otherwise too close to tell if one is within that margin. Signs are counted likewise. A percentage is null where the mean size is within the margin. Agreement between methods doesn't show that they're right.", "quantities": [{"quantity": "the segregation energy from a deep layer to the lowest site in the outermost layer of the atoms that it replaces, with any cover left in place, in eV", "methods_and_checks": ["Plane-wave PAW DFT on slabs in the DFT code, with no zero-point terms. The structures were relaxed with r²SCAN+rVV10, and any other method is a single point on those. This sort of step missed our check against measurements. Against 6 measured segregation enthalpies on Si(001) and Ge(001), r²SCAN+rVV10 was off by 0.29 eV on average (53% of their mean size), and too low in 4. On the same structures the error was 0.30 eV (53%) in HSE06-D3(BJ), 0.26 eV (47%) in rev-vdW-DF2, 0.28 eV (51%) in RPBE. Of 9 differences over 0.3 eV between those cases, r²SCAN+rVV10 had the right sign in 8, and was off by 0.39 eV (72%) on average. The references are all one laboratory's, from growth that may not have reached equilibrium, and no compound was checked. RPBE has no dispersion term, so can put a state that dispersion binds, as it does a large adsorbed molecule, far too high. The methods' agreement is therefore also counted without it. "], "members": [{"member": "Be", "note": "Its own record lists a doubt. The program warned of one of its states in HSE06-D3(BJ).", "r²SCAN+rVV10": -0.16, "HSE06-D3(BJ)": -0.3, "rev-vdW-DF2": 0.09, "RPBE": 0.08}, {"member": "Ga", "r²SCAN+rVV10": -0.16, "HSE06-D3(BJ)": -0.18, "rev-vdW-DF2": -0.19, "RPBE": -0.21, "ωB97M-V": -0.19}, {"member": "Ge", "r²SCAN+rVV10": -0.68, "HSE06-D3(BJ)": -0.75, "rev-vdW-DF2": -0.53, "RPBE": -0.57}, {"member": "In", "r²SCAN+rVV10": -0.3, "HSE06-D3(BJ)": -0.3, "rev-vdW-DF2": -0.33, "RPBE": -0.38, "ωB97M-V": -0.26}, {"member": "Mg", "note": "The program warned of one of its states in HSE06-D3(BJ).", "r²SCAN+rVV10": -0.46, "HSE06-D3(BJ)": -0.66, "rev-vdW-DF2": -0.28, "RPBE": -0.27}, {"member": "Si", "note": "On a finer k-mesh, r²SCAN+rVV10 gives -0.68 eV. The program warned of one of its states in HSE06-D3(BJ).", "r²SCAN+rVV10": -0.75, "HSE06-D3(BJ)": -0.83, "rev-vdW-DF2": -0.56, "RPBE": -0.57}, {"member": "Sn", "note": "On a finer k-mesh, r²SCAN+rVV10 gives -0.86 eV. The program warned of one of its states in HSE06-D3(BJ).", "r²SCAN+rVV10": -0.92, "HSE06-D3(BJ)": -0.97, "rev-vdW-DF2": -0.8, "RPBE": -0.82}, {"member": "Zn", "note": "The program warned of one of its states in HSE06-D3(BJ).", "r²SCAN+rVV10": -0.39, "HSE06-D3(BJ)": -0.6, "rev-vdW-DF2": -0.25, "RPBE": -0.3}], "agreement": {"margin": 0.03, "all methods but RPBE": {"on_each_member's_sign": {"agree": 7, "disagree": 1}, "on_each_pair's_order": {"agree": 22, "disagree": 3, "too_close_to_tell": 3}}, "all methods": {"on_each_member's_sign": {"agree": 7, "disagree": 1}, "on_each_pair's_order": {"agree": 22, "disagree": 3, "too_close_to_tell": 3}}, "HSE06-D3(BJ) against r²SCAN+rVV10": {"on_each_member's_sign": {"agree": 8, "disagree": 0}, "on_each_pair's_order": {"agree": 26, "disagree": 0, "too_close_to_tell": 2}, "mean_difference": -0.0962, "mean_absolute_difference_as_percent_of_the_mean_size": 20.2, "mean_absolute_difference_in_changes_between_members_as_percent_of_their_mean_size": 28.0}, "rev-vdW-DF2 against r²SCAN+rVV10": {"on_each_member's_sign": {"agree": 7, "disagree": 1}, "on_each_pair's_order": {"agree": 23, "disagree": 2, "too_close_to_tell": 3}, "mean_difference": 0.121, "mean_absolute_difference_as_percent_of_the_mean_size": 28.5, "mean_absolute_difference_in_changes_between_members_as_percent_of_their_mean_size": 34.3}, "ωB97M-V against r²SCAN+rVV10": {"on_each_member's_sign": {"agree": 2, "disagree": 0}, "on_each_pair's_order": {"agree": 1, "disagree": 0}, "mean_difference": 0.005, "mean_absolute_difference_as_percent_of_the_mean_size": 15.2, "mean_absolute_difference_in_changes_between_members_as_percent_of_their_mean_size": 50.0}, "RPBE against r²SCAN+rVV10": {"on_each_member's_sign": {"agree": 7, "disagree": 1}, "on_each_pair's_order": {"agree": 23, "disagree": 2, "too_close_to_tell": 3}, "mean_difference": 0.0975, "mean_absolute_difference_as_percent_of_the_mean_size": 27.2, "mean_absolute_difference_in_changes_between_members_as_percent_of_their_mean_size": 39.2}}}, {"quantity": "the segregation energy from a deep layer to the lowest site in the second outermost layer of the atoms that it replaces, with any cover left in place, in eV", "methods_and_checks": ["Plane-wave PAW DFT on slabs in the DFT code, with no zero-point terms. The structures were relaxed with r²SCAN+rVV10, and any other method is a single point on those. This sort of step missed our check against measurements. Against 6 measured segregation enthalpies on Si(001) and Ge(001), r²SCAN+rVV10 was off by 0.29 eV on average (53% of their mean size), and too low in 4. On the same structures the error was 0.30 eV (53%) in HSE06-D3(BJ), 0.26 eV (47%) in rev-vdW-DF2, 0.28 eV (51%) in RPBE. Of 9 differences over 0.3 eV between those cases, r²SCAN+rVV10 had the right sign in 8, and was off by 0.39 eV (72%) on average. The references are all one laboratory's, from growth that may not have reached equilibrium, and no compound was checked. RPBE has no dispersion term, so can put a state that dispersion binds, as it does a large adsorbed molecule, far too high. The methods' agreement is therefore also counted without it. "], "members": [{"member": "Be", "note": "Its own record lists a doubt. The program warned of one of its states in HSE06-D3(BJ).", "r²SCAN+rVV10": 0.04, "HSE06-D3(BJ)": -0.17, "rev-vdW-DF2": 0.2, "RPBE": 0.24}, {"member": "Ga", "r²SCAN+rVV10": 0.03, "HSE06-D3(BJ)": 0.04, "rev-vdW-DF2": 0.01, "RPBE": 0.03, "ωB97M-V": 0.03}, {"member": "Ge", "note": "On a finer k-mesh, r²SCAN+rVV10 gives -0.15 eV. The program warned of one of its states in RPBE.", "r²SCAN+rVV10": -0.12, "HSE06-D3(BJ)": -0.13, "rev-vdW-DF2": -0.11, "RPBE": -0.08}, {"member": "In", "r²SCAN+rVV10": -0.05, "HSE06-D3(BJ)": -0.01, "rev-vdW-DF2": -0.08, "RPBE": -0.08, "ωB97M-V": -0.02}, {"member": "Mg", "note": "The program warned of one of its states in HSE06-D3(BJ).", "r²SCAN+rVV10": -0.14, "HSE06-D3(BJ)": -0.13, "rev-vdW-DF2": -0.13, "RPBE": -0.15}, {"member": "Si", "note": "On a finer k-mesh, r²SCAN+rVV10 gives -0.29 eV. The program warned of one of its states in HSE06-D3(BJ) and RPBE.", "r²SCAN+rVV10": -0.36, "HSE06-D3(BJ)": -0.4, "rev-vdW-DF2": -0.3, "RPBE": -0.32}, {"member": "Sn", "note": "On a finer k-mesh, r²SCAN+rVV10 gives -0.25 eV. The program warned of one of its states in HSE06-D3(BJ).", "r²SCAN+rVV10": -0.31, "HSE06-D3(BJ)": -0.34, "rev-vdW-DF2": -0.26, "RPBE": -0.3}, {"member": "Zn", "note": "The program warned of one of its states in HSE06-D3(BJ).", "r²SCAN+rVV10": 0.03, "HSE06-D3(BJ)": 0.01, "rev-vdW-DF2": 0.04, "RPBE": 0.04}], "agreement": {"margin": 0.03, "all methods but RPBE": {"on_each_member's_sign": {"agree": 4, "disagree": 1, "too_close_to_tell": 3}, "on_each_pair's_order": {"agree": 19, "disagree": 5, "too_close_to_tell": 4}}, "all methods": {"on_each_member's_sign": {"agree": 4, "disagree": 1, "too_close_to_tell": 3}, "on_each_pair's_order": {"agree": 18, "disagree": 5, "too_close_to_tell": 5}}, "HSE06-D3(BJ) against r²SCAN+rVV10": {"on_each_member's_sign": {"agree": 4, "disagree": 1, "too_close_to_tell": 3}, "on_each_pair's_order": {"agree": 20, "disagree": 3, "too_close_to_tell": 5}, "mean_difference": -0.0313, "mean_absolute_difference_as_percent_of_the_mean_size": 34.3, "mean_absolute_difference_in_changes_between_members_as_percent_of_their_mean_size": 41.9}, "rev-vdW-DF2 against r²SCAN+rVV10": {"on_each_member's_sign": {"agree": 6, "disagree": 0, "too_close_to_tell": 2}, "on_each_pair's_order": {"agree": 23, "disagree": 0, "too_close_to_tell": 5}, "mean_difference": 0.0312, "mean_absolute_difference_as_percent_of_the_mean_size": 32.4, "mean_absolute_difference_in_changes_between_members_as_percent_of_their_mean_size": 36.4}, "ωB97M-V against r²SCAN+rVV10": {"on_each_member's_sign": {"agree": 0, "disagree": 0, "too_close_to_tell": 2}, "on_each_pair's_order": {"agree": 1, "disagree": 0}, "mean_difference": 0.015, "mean_absolute_difference_as_percent_of_the_mean_size": 37.5, "mean_absolute_difference_in_changes_between_members_as_percent_of_their_mean_size": 37.5}, "RPBE against r²SCAN+rVV10": {"on_each_member's_sign": {"agree": 6, "disagree": 0, "too_close_to_tell": 2}, "on_each_pair's_order": {"agree": 22, "disagree": 0, "too_close_to_tell": 6}, "mean_difference": 0.0325, "mean_absolute_difference_as_percent_of_the_mean_size": 31.5, "mean_absolute_difference_in_changes_between_members_as_percent_of_their_mean_size": 39.0}}}]}